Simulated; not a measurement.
{"formula": "TlPb8O4Br9", "space_group": "P4/n", "property": "spin–orbit splittings at the band edges", "method": {"name": "r²SCAN with spin–orbit coupling", "program": "dft", "known_error": "In our tests on 11 semiconductors with no atom heavier than tellurium, r²SCAN's split-off energies were typically 5% under the measured ones (in Carrier and Wei, arXiv:cond-mat/0403409), while its gaps are usually too narrow, and its spin splittings have had only one test against measurement (Sakano et al., arXiv:1205.3005)."}, "notes": ["The bands, and so the gap, were made self-consistent with spin–orbit coupling, with no atom moved.", "The crystal has an inversion, which with time reversal keeps every level twofold, so no band's spins are split.", "The remaining notes are on the crystal's structure and ground state.", "The gap in r²SCAN+rVV10 is typically 20 to 30% too narrow, by our tests.", "With spin–orbit coupling a gap in r²SCAN+rVV10 is usually too narrow, so it needn't be nearer the real one than the gap without."], "caution": "The crystal's structure or ground state is in some doubt; see the notes after the results.", "structure": {"origin_choice": 2, "cell": {"a": 12.287, "c": 8.18}, "sites": [["Tl", "2c", 0.25, 0.25, 0.3314], ["Pb", "8g", 0.017, 0.6693, 0.1737], ["Pb", "8g", 0.1098, 0.694, 0.6464], ["O", "8g", 0.1418, 0.7038, 0.3712], ["Br", "2a", 0.25, 0.75, 0], ["Br", "8g", 0.0402, 0.1308, 0.1156], ["Br", "8g", 0.0685, 0.1301, 0.5922]], "relaxed_in": "r²SCAN+rVV10", "starting_structure": "a calculated one from the Materials Project"}, "values": {"r²SCAN_gap_without_the_coupling_eV": 3.24, "r²SCAN_gap_with_the_coupling_eV": 2.77, "valence_top_at": "Γ", "conduction_bottom_at": "Γ", "valence_spin_splitting_meV": 0, "valence_spin_splitting_coefficient_α_eV_Å": 0, "conduction_spin_splitting_meV": 0, "conduction_spin_splitting_coefficient_α_eV_Å": 0}, "ground_state": {"method": "r²SCAN+rVV10", "program": "dft", "energy_above_hull_meV_per_atom": 0, "magnetic_order": "none"}, "notes_on_the_results": {"notes": ["Without the coupling, neither edge is a threefold level that lies clear of the other bands, so no split-off energy is given.", "The remaining notes are on the crystal's structure and ground state.", "The ground state's band edges weren't searched for again with spin–orbit coupling, so its gap with that may be too wide."]}, "run_times": {"this_property": ["r²SCAN single point (44 atoms, 8 k-points): 25 s on 4 vCPUs (AMD EPYC).", "r²SCAN single point (44 atoms, 45 k-points): 19 s on 16 vCPUs (AMD EPYC).", "r²SCAN single point with band energies, 4 runs (44 atoms, 8 k-points): from 22 s (bands at 13 k-points) to 52 s (bands at 35 k-points) on 16 vCPUs, summing to 2.7 min.", "r²SCAN+SOC single point with band energies (44 atoms, 8 k-points, with a search for the band edges over many further k-points): 63 s on 16 vCPUs (AMD EPYC).", "Together these used 67 vCPU-minutes."]}}